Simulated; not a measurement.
{"formula": "CsSrMnBr5", "space_group": "C2/c", "property": "band gap", "method": {"name": "HSE06, without phonons or spin–orbit coupling", "program": "dft"}, "notes": ["Excitations within a partly filled d shell can absorb light far below this gap.", "The remaining notes are on the crystal's structure and ground state.", "r²SCAN+U+rVV10 can choose the wrong magnetic order, or give one to a crystal that really has none."], "caution": "The crystal's structure or ground state is in some doubt; see the notes after the results.", "values": {"band_gap_eV": 4.99, "gap_type": "direct", "valence_top_at": "Γ", "conduction_bottom_at": "Γ", "least_direct_gap_eV": 4.99, "sizes_of_the_largest_moments_within_atomic_spheres_μB": {"Mn": 4.45}}, "structure": {"cell": {"a": 9.701, "b": 13.291, "c": 10.471, "beta": 112.64}, "sites": [["Cs", "4e", 0, 0.3547, 0.25], ["Sr", "4a", 0, 0, 0], ["Mn", "4e", 0, 0.6856, 0.25], ["Br", "4e", 0, 0.0948, 0.25], ["Br", "8f", 0.1171, 0.2098, 0.6187], ["Br", "8f", 0.179, 0.4226, 0.9426]], "relaxed_in": "r²SCAN+U+rVV10 (U = 1.7 eV on Mn)", "starting_structure": "a calculated one from the Alexandria database"}, "ground_state": {"method": "r²SCAN+U+rVV10", "program": "dft", "energy_above_hull_meV_per_atom": 91, "band_gap_eV": 4.28, "magnetic_order": "ferromagnetic", "kind_of_order_is_decided_in_this_method": false}, "notes_on_the_results": {"notes": ["Both edges belong to the majority spin.", "The remaining notes are on the crystal's structure and ground state.", "The magnetic order is undecided, since the lowest states are too close to rank with confidence.", "The gap depends on the order: in r²SCAN+U+rVV10 and on the same k-points, another state, with opposed spins and no net moment, has a gap that is 0.30 eV wider."], "on_the_method": {"known_error": "We have no test on such salts of divalent manganese, and in our tests on ten ionic halides without moments, to which it gave 4 to 6 eV, HSE06 was 1.1 to 2.6 eV narrower than the measured band gap."}}, "run_times": {"this_property": ["HSE06 single point with band energies (16 atoms, 12 k-points, bands at 4 k-points, spin-polarised): 78 s on 16 vCPUs (Intel Xeon)."]}}